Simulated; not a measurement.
{"material": "I4₁/amd Mo₂N(001) on Pm-3m TaIr₃(100)", "family": "joints between two conductors", "design": {"substrate": "TaIr3", "film": "Mo2N", "fit": 1}, "method": "One abrupt interface between two stoichiometric slabs in vacuum, at 0 K, with the film strained to the substrate. Indices are on the axes of each space group's standard setting. Each crystal was relaxed beforehand in r²SCAN+rVV10 in VASP. The learned potential PET-MAD ranked its faces and endings, and with D3 chose the arrangement, and but for magnetic metals and some other magnets set the film's thinning and inner displacements and each slab's far face, which DFT holds as they are. r²SCAN+rVV10 in our DFT code (PAW, 480 eV, dipole correction) relaxed up to 6 Å on each side of the interface, and the same atoms of each slab alone, for up to three pairs of endings. The values are those of the pair with the highest work of separation less the cost of its two cuts, which is the potential's less what the bare slabs gain in DFT.", "check_against_measurements": {"summary": "The works were compared with published values for 30 pairs. The 6 pairs of solid elements, whose values rest on estimated surface energies, were 0.27 J/m² off (root mean square), but the 24 of a metal on a carbide, nitride or boride, mostly measured as liquid drops and then raised by 28% (the median by which the solid metals' calculated surface energies exceed their liquids' measured surface tensions), were 1.3 J/m² too high on average, and their differences hardly beat predicting none (1.15 against 1.26 J/m²). The work functions of 41 faces, nearly all of elements, were 0.31 eV off, and 0.11 eV too low on average. Works between other compounds, and the distance, are unchecked. About a fifth of the library was added after this comparison: most of its magnets, ordered alloys and semimetals, every crystal of over 24 atoms, and those with Pr, Nd or a noble gas.", "properties": {"work of separation": {"bar": "missed, with an error in a change of 1.18 J/m², against a bar of 0.45 and 1.44 for predicting no change", "least_change_taken_as_resolved": "1.45 J/m²"}, "contact potential": {"bar": "missed, with an error in a change of 0.41 eV, against a bar of 0.30 and 0.82 for predicting no change", "least_change_taken_as_resolved": "0.45 eV"}}}, "warnings": ["Nothing tests how far the two crystals would react in time, or whether this interface could be grown. Other faces, endings or oxygen contents can give very different values."], "caution": "Some of these results are doubtful; see the notes after them.", "substrate": {"formula": "TaIr3", "space_group": "Pm-3m", "lattice_lengths_A": [3.886, 3.886, 3.886], "face": "(100)", "cells_in_the_ending": 1, "outer_planes_before_relaxing": "TaIr, Ir₂ at 1.9 Å", "on_the_relaxed_bare_face": "each element's outermost atom lies at a depth of 0.0 Å for Ta and 0.0 Å for Ir", "bare_work_function_eV": 5.14}, "film": {"formula": "Mo2N", "space_group": "I4_1/amd", "lattice_lengths_A": [4.255, 4.255, 7.913], "face": "(001)", "cells_in_the_ending": 1, "outer_planes_before_relaxing": "Mo₂N, Mo₂N at 2.1 Å", "on_the_relaxed_bare_face": "each element's outermost atom lies at a depth of 0.0 Å for N and 0.2 Å for Mo", "note": "The lattice lengths are the unstrained crystal's, and the bare levels the strained film's.", "bare_work_function_eV": 3.71}, "fit": "4 cells of Mo₂N(001) on 5 of TaIr₃(100), with [010] along [012], in 75.5 Å² and 132 atoms; the film is strained by +2.1% and +2.1% in the plane and −1.9% along its normal", "values": {"work_of_separation_J_per_m2": 4.71, "shortest_distance_across_A": 2.16, "contact_potential_eV": -1.43}, "standard_errors": {}, "definitions": {"work_of_separation_J_per_m2": "The energy to part the interface into two relaxed slabs, with the film still strained.", "shortest_distance_across_A": "The shortest distance between an atom of the substrate and one of the film.", "contact_potential_eV": "The film's work function less the substrate's, on the bare faces that join."}, "search": ["the learned potential PET-MAD, with D3's dispersion, relaxed 32 placings of 2 pairs of endings, and has a work of separation of 4.84 J/m² for this one", "TaIr₃ ends, before relaxing and in one cell of its face, in TaIr, Ir₂ at 1.9 Å", "Mo₂N ends, before relaxing and in one cell of its face, in Mo₂N, Mo₂N at 2.1 Å"], "other_endings": ["in the same DFT with TaIr₃ ending in Ir₂, TaIr at 1.9 Å, which ranks 0.27 J/m² behind: contact potential −1.32 eV and work of separation 4.40 J/m², with a bare work function of 5.03 eV for TaIr₃ and N–Ir nearest across (its joined cell's furthest atom, of Mo, moved 0.23 Å)"], "bonding": "shortest distance across 2.16 Å (N–Ta, the film's atom first); contacts within 1.17 times their covalent radii and 0.7 Å of both atoms' shortest: N–Ta 5.3 per nm² at 2.16–2.17 Å, Mo–Ir 15.9 per nm² at 2.46–3.00 Å, Mo–Ta 10.6 per nm² at 2.74–3.15 Å", "structure": {"cell_A": [[3.886, 7.772, 0.0], [-7.772, 3.886, 0.0], [0.0, 0.0, 35.84]], "symbols": "Ir Ir Ta Ir Ir Ir Ta Ir Ir Ir Ta Ir Ir Ir Ta Ir Ir Ir Ta Ir Ir Ir Ta Ir Ir Ir Ta Ir Ir Ir Ta Ir Ir Ir Ta Ir Ir Ir Ta Ir Ir Ir Ta Ir Ir Ir Ta Ir Ir Ir Ta Ir Ir Ir Ta Ir Ir Ir Ta Ir Mo N Mo Mo N Mo Mo N Mo Mo N Mo Mo N Mo Mo N Mo Mo N Mo Mo N Mo Mo N Mo Mo N Mo Mo N Mo Mo N Mo Mo N Mo Mo N Mo Mo N Mo Mo N Mo Mo N Mo Mo N Mo Mo N Mo Mo N Mo Mo N Mo Mo N Mo Mo N Mo Mo N Mo", "substrate_atoms": 60, "positions_from_the_learned_potential_A": [[-3.88, 5.83, 7.05], [-1.94, 3.88, 7.05], [-3.88, 3.89, 8.84], [-1.94, 5.83, 8.88], [-3.89, 5.83, 10.85], [-1.94, 3.89, 10.85], [-3.89, 3.89, 12.75], [-1.95, 5.83, 12.78], [-3.93, 5.8, 14.74], [-1.94, 3.89, 14.68], [-3.96, 3.78, 16.7], [-1.96, 5.75, 16.56], [-3.88, 9.72, 7.05], [-1.94, 7.77, 7.05], [-3.88, 7.77, 8.84], [-1.94, 9.71, 8.88], [-3.89, 9.71, 10.85], [-1.94, 7.77, 10.85], [-3.89, 7.77, 12.75], [-1.94, 9.72, 12.79], [-3.89, 9.71, 14.71], [-1.93, 7.76, 14.73], [-3.78, 7.69, 16.68], [-2.02, 9.71, 16.62], [0.0, 1.94, 7.05], [-5.82, 3.88, 7.05], [-7.77, 3.89, 8.84], [-5.83, 5.83, 8.88], [0.0, 1.94, 10.85], [-5.83, 3.89, 10.85], [-7.77, 3.89, 12.75], [-5.83, 5.83, 12.78], [0.04, 1.97, 14.74], [-5.85, 3.91, 14.76], [-0.11, 0.09, 16.68], [-5.83, 5.83, 16.8], [0.0, 5.83, 7.05], [-5.82, 7.77, 7.05], [0.0, 3.89, 8.84], [1.94, 5.83, 8.88], [0.0, 5.83, 10.85], [1.94, 3.89, 10.85], [0.0, 3.89, 12.75], [1.94, 5.83, 12.79], [0.02, 5.85, 14.74], [-5.81, 7.75, 14.76], [0.08, 3.98, 16.69], [2.02, 5.83, 16.62], [-3.88, 1.94, 7.05], [1.95, 7.77, 7.05], [0.0, 7.77, 8.84], [-1.94, 1.94, 8.88], [0.0, 9.71, 10.85], [1.94, 7.77, 10.85], [-0.0, 7.77, 12.74], [-1.94, 1.94, 12.78], [-0.02, 9.69, 14.74], [1.93, 7.79, 14.73], [-0.0, 7.77, 16.74], [-1.93, 2.03, 16.56], [-2.98, 6.84, 28.53], [-4.93, 7.8, 28.79], [0.07, 7.74, 28.45], [-3.88, 4.86, 26.8], [-2.9, 6.79, 26.57], [-0.99, 5.83, 26.66], [-5.83, 5.83, 24.84], [-3.89, 4.86, 24.71], [-2.91, 6.8, 24.53], [-4.86, 7.78, 22.94], [-5.84, 5.83, 22.83], [-1.94, 8.77, 22.63], [-2.9, 6.86, 20.92], [-4.88, 7.78, 20.89], [-0.0, 7.77, 20.7], [-3.9, 5.31, 18.96], [-3.16, 7.26, 18.84], [-1.08, 5.94, 18.91], [-4.92, 2.95, 28.53], [-6.87, 3.91, 28.79], [-1.87, 3.85, 28.45], [-1.94, 8.74, 26.8], [-4.84, 2.9, 26.57], [-2.93, 1.95, 26.66], [-3.88, 9.71, 24.84], [-1.95, 8.75, 24.71], [-4.85, 2.92, 24.53], [-6.79, 3.88, 22.94], [-3.89, 9.72, 22.8], [-3.87, 4.86, 22.63], [-4.78, 2.97, 20.84], [-6.79, 3.88, 20.88], [-1.94, 3.88, 20.72], [-1.9, 8.78, 18.98], [-4.25, 3.24, 18.8], [-2.8, 1.81, 18.91], [0.91, 4.89, 28.53], [-1.04, 5.86, 28.79], [-3.81, 9.68, 28.45], [0.0, 2.91, 26.8], [0.98, 4.85, 26.57], [-4.87, 7.78, 26.66], [-1.94, 3.89, 24.84], [-0.01, 2.92, 24.71], [0.98, 4.86, 24.53], [-0.98, 5.84, 23.01], [-1.95, 3.89, 22.8], [1.94, 6.78, 22.63], [0.88, 4.81, 20.85], [-0.99, 5.83, 21.0], [-3.88, 9.71, 20.73], [0.0, 2.47, 18.96], [0.38, 4.54, 18.79], [-5.36, 7.85, 18.89], [-1.04, 1.01, 28.53], [-2.98, 1.97, 28.79], [-5.76, 5.79, 28.45], [1.94, 6.8, 26.8], [-0.96, 0.96, 26.57], [-6.82, 3.89, 26.66], [0.0, 7.77, 24.84], [1.94, 6.81, 24.71], [-0.97, 0.97, 24.53], [-2.89, 1.93, 23.01], [-0.01, 7.78, 22.79], [-0.02, 2.91, 22.63], [-0.99, 0.92, 20.92], [-2.91, 1.95, 21.0], [-5.83, 5.83, 20.78], [1.91, 6.76, 18.99], [-0.73, 0.51, 18.84], [-6.3, 3.81, 18.88]], "relaxed_positions_A": [[-3.88, 5.83, 7.05], [-1.94, 3.88, 7.05], [-3.88, 3.89, 8.84], [-1.94, 5.83, 8.88], [-3.89, 5.83, 10.85], [-1.94, 3.89, 10.85], [-3.89, 3.89, 12.76], [-1.94, 5.83, 12.79], [-3.92, 5.82, 14.74], [-1.94, 3.88, 14.71], [-3.92, 3.81, 16.64], [-1.97, 5.77, 16.57], [-3.88, 9.72, 7.05], [-1.94, 7.77, 7.05], [-3.88, 7.77, 8.84], [-1.94, 9.71, 8.88], [-3.89, 9.71, 10.85], [-1.94, 7.77, 10.85], [-3.89, 7.77, 12.76], [-1.95, 9.71, 12.79], [-3.89, 9.71, 14.73], [-1.93, 7.76, 14.75], [-3.81, 7.73, 16.69], [-1.99, 9.72, 16.62], [0.0, 1.94, 7.05], [-5.82, 3.88, 7.05], [-7.77, 3.89, 8.84], [-5.83, 5.83, 8.88], [0.0, 1.94, 10.85], [-5.83, 3.89, 10.85], [-7.77, 3.89, 12.76], [-5.83, 5.83, 12.78], [0.04, 1.95, 14.74], [-5.84, 3.91, 14.75], [-0.08, 0.04, 16.68], [-5.83, 5.83, 16.78], [0.0, 5.83, 7.05], [-5.82, 7.77, 7.05], [0.0, 3.89, 8.84], [1.94, 5.83, 8.88], [0.0, 5.83, 10.85], [1.94, 3.89, 10.85], [0.01, 3.88, 12.76], [1.95, 5.83, 12.79], [0.02, 5.85, 14.74], [-5.81, 7.75, 14.75], [0.04, 3.96, 16.65], [1.99, 5.82, 16.63], [-3.88, 1.94, 7.05], [1.95, 7.77, 7.05], [0.0, 7.77, 8.84], [-1.94, 1.94, 8.88], [0.0, 9.71, 10.85], [1.94, 7.77, 10.85], [-0.0, 7.77, 12.75], [-1.94, 1.94, 12.79], [-0.01, 9.7, 14.74], [1.93, 7.78, 14.75], [0.0, 7.77, 16.73], [-1.92, 2.0, 16.57], [-2.99, 6.83, 28.54], [-4.93, 7.79, 28.8], [0.07, 7.73, 28.46], [-3.89, 4.85, 26.81], [-2.91, 6.78, 26.58], [-0.99, 5.83, 26.67], [-5.83, 5.82, 24.85], [-3.9, 4.86, 24.72], [-2.91, 6.8, 24.54], [-4.91, 7.79, 22.93], [-5.83, 5.82, 22.84], [-1.89, 8.74, 22.63], [-2.94, 6.86, 20.87], [-4.9, 7.8, 20.88], [0.03, 7.75, 20.64], [-3.84, 5.41, 18.88], [-3.34, 7.46, 18.78], [-1.05, 5.89, 18.84], [-4.93, 2.94, 28.54], [-6.88, 3.91, 28.8], [-1.88, 3.84, 28.46], [-1.95, 8.74, 26.81], [-4.85, 2.9, 26.58], [-2.94, 1.94, 26.67], [-3.89, 9.71, 24.85], [-1.96, 8.74, 24.72], [-4.86, 2.91, 24.54], [-6.8, 3.87, 22.93], [-3.89, 9.7, 22.81], [-3.87, 4.84, 22.64], [-4.74, 2.96, 20.84], [-6.74, 3.84, 20.88], [-1.88, 3.85, 20.72], [-1.91, 8.82, 18.97], [-4.14, 3.38, 18.76], [-2.84, 1.89, 18.85], [0.9, 4.89, 28.54], [-1.05, 5.85, 28.8], [-3.82, 9.67, 28.46], [-0.0, 2.91, 26.81], [0.98, 4.84, 26.58], [-4.88, 7.77, 26.67], [-1.95, 3.88, 24.85], [-0.01, 2.91, 24.72], [0.97, 4.85, 24.54], [-1.01, 5.84, 22.97], [-1.94, 3.88, 22.79], [1.92, 6.77, 22.63], [0.85, 4.79, 20.84], [-1.01, 5.84, 20.93], [-3.82, 9.7, 20.75], [-0.03, 2.35, 18.87], [0.24, 4.38, 18.76], [-5.46, 7.84, 18.88], [-1.04, 1.0, 28.54], [-2.99, 1.96, 28.8], [-5.76, 5.79, 28.46], [1.94, 6.79, 26.81], [-0.96, 0.96, 26.58], [-6.82, 3.89, 26.67], [-0.0, 7.77, 24.85], [1.93, 6.8, 24.72], [-0.97, 0.97, 24.54], [-2.91, 1.94, 22.98], [0.0, 7.76, 22.75], [0.01, 2.9, 22.64], [-0.94, 0.92, 20.87], [-2.86, 1.91, 20.93], [-5.8, 5.81, 20.78], [1.94, 6.72, 18.97], [-0.52, 0.3, 18.78], [-6.2, 3.82, 18.87]], "largest_force_eV_per_A": 0.072}, "notes_on_the_results": {"warnings": ["The crystals have begun to react or mix, and the values include that. These atoms have lost at least half of their shortest bonds to their own crystal, and are bonded to the other: 2 Mo of Mo₂N (from N to Ir)."]}, "run_times": ["structure search with the learned potential PET-MAD and D3 (132 atoms): 245 s on 16 vCPUs (AMD EPYC).", "r²SCAN+rVV10 relaxation of a slab in our DFT code, 6 runs (60 to 132 atoms): 59 to 1,171 s each on 16 vCPUs (AMD EPYC, Intel Xeon).", "r²SCAN+rVV10 single point of a slab in our DFT code, 5 runs (60 to 132 atoms): 44 to 257 s each on 16 vCPUs (AMD EPYC)."]}